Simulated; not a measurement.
{"formula": "Sr2Pd2Au", "space_group": "Immm", "property": "plasma frequency and Fermi velocity", "method": {"name": "r²SCAN", "program": "The DFT code and BoltzTraP2 26.3.1", "known_error": "In our tests on 28 metals, its plasma frequencies missed the measured ones by 13% in the median and were mostly too high, most of all in the magnets Fe and FeSn, at 1.7 and 2.6 times the measured."}, "notes": ["BoltzTraP2 interpolated the bands from 298 irreducible k-points. The sums over the Fermi surface are at 300 K, without spin–orbit coupling. The plasma frequency is Drude's, unscreened. All electrons are taken to have one mean free path λ, which isn't calculated. Correlations that make electrons heavier are left out."], "structure": {"cell": {"a": 4.693, "b": 5.738, "c": 8.94}, "sites": [["Sr", "4i", 0, 0, 0.3009], ["Pd", "4g", 0, 0.2606, 0], ["Au", "2b", 0, 0.5, 0.5]], "relaxed_in": "r²SCAN", "starting_structure": "a calculated one from the Alexandria database"}, "values": {"plasma_frequency_eV": 4.12, "rms_fermi_velocity_1e5_m_per_s": 7.24, "resistivity_times_mean_free_path_1e-16_ohm_m2": 21.4, "lowest_plasma_frequency_eV": 3.5, "highest_plasma_frequency_eV": 4.66, "resistivity_times_mean_free_path_along_best_axis_1e-16_ohm_m2": 16.5, "resistivity_times_mean_free_path_along_worst_axis_1e-16_ohm_m2": 28.5}, "ground_state": {"method": "r²SCAN", "program": "dft", "energy_above_hull_meV_per_atom": 14, "magnetic_order": "none"}, "notes_on_the_results": {"notes": ["The plasma frequency is 4.66 eV along a, 4.12 along b and 3.50 along c, with a root mean square of 4.12. On their own k-mesh, these sums have 0.30 states per eV and atom at the Fermi level.", "The resistivity times λ is 16.5 × 10⁻¹⁶ Ω m² along a, 22.4 along b and 28.5 along c, with a harmonic mean of 21.4."]}, "run_times": {"this_property": ["r²SCAN single point with band energies, 2 runs (5 atoms, 432 k-points): 18 s (bands at 110 k-points) and 28 s (bands at 298 k-points) on 4 vCPUs (AMD EPYC).", "r²SCAN single point with band energies (5 atoms, 432 k-points, bands at 320 k-points): 12 s on 16 vCPUs (AMD EPYC).", "BoltzTraP2, band interpolation and Boltzmann transport, 2 runs (5 atoms, 3 bands): 8 s (110 irreducible k-points) and 8 s (298 irreducible k-points) on 4 vCPUs (AMD EPYC).", "Together these used 7.3 vCPU-minutes."]}}